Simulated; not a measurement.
{"formula": "Cr3Si", "space_group": "Pm-3n", "property": "the elastic constants, and the bulk, shear and Young's moduli", "method": {"name": "small strains, starting from the crystal as relaxed in r²SCAN", "program": "our DFT code", "run_in": "r²SCAN", "as_run": ["Our DFT code strained the relaxed crystal, in r²SCAN."], "in_general": "The cell is strained slightly along each independent direction, its atoms are relaxed, and the elastic constants are read from the stresses, in the ground state's own method and magnetic order. The moduli are Hill's means for a dense polycrystal at 0 K. They say how a perfect crystal gives at first, and nothing of when it yields or breaks. Our DFT code, VASP or ABINIT gives the forces and stresses, and our own scripts fit the constants to them. Outside our DFT code they also relax the atoms, and they correct VASP's stress for its cutoff."}, "notes": ["Our DFT code strained the relaxed crystal, in r²SCAN."], "structure": {"cell": {"a": 4.509}, "sites": [["Cr", "6c", 0.25, 0, 0.5], ["Si", "2a", 0, 0, 0]], "relaxed_in": "r²SCAN", "starting_structure": "a measured one from the Crystallography Open Database"}, "values": {"bulk_modulus_in_GPa": 147, "shear_modulus_in_GPa": 160, "Young's_modulus_in_GPa": 352}, "notes_on_the_results": {"notes": ["Elastic constants in GPa (atoms relaxed under strains of about 2%, averaged over magnetic domains): C₁₁ = 384, C₁₂ = 28.0, C₄₄ = 149.", "A polycrystal, by Hill's mean: bulk modulus 147 GPa, shear modulus 160 GPa, Young's modulus 352 GPa, Poisson's ratio 0.10."]}, "run_times": {"this_calculation": ["Our DFT code, r²SCAN relaxation in a fixed cell for the elastic constants, 6 runs (8 atoms, 15×15×15 k-mesh, spin-polarised): from 4.4 min to 22 min (both of those: 3 steps) on 16 vCPUs, summing to 74 min."]}}